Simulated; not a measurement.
{"formula": "LiFeGe2O6", "space_group": "C2/c", "property": "magnetic ground state among collinear orders", "method": {"name": "r²SCAN+U (U = 2.5 eV on Fe)", "program": "dft", "known_error": "On oxides and halides with a U in our tests, it told rightly whether a magnet has a net moment or is an antiferromagnet in 158 of 184, missed measured ordered moments by 0.3 μB on average, and gave an order to 10 of 11 that really have none. Its competing phases and elements may have used one too. Put on one zero, their energies agreed within 0.13 meV per atom in nine of ten, but about one magnetic run in fifty ended in another state."}, "notes": ["The moments are spins alone, and a site's is that within a sphere whose radius is about 0.4 of its atom's shortest bond.", "A label such as O3 counts that element's sites, in the structure's order.", "In our tests on oxides, the gap in r²SCAN with a U missed measured ones by 0.5 eV on average, and was about as often too wide as too narrow."], "caution": "Some of these results are doubtful; see the notes after them.", "structure": {"cell": {"a": 10.215, "b": 8.601, "c": 5.544, "beta": 110.65}, "sites": [["Li", "4e", 0, 0.2249, 0.25], ["Fe", "4e", 0, 0.5951, 0.25], ["Ge", "8f", 0.2131, 0.093, 0.7458], ["O", "8f", 0.1033, 0.4084, 0.1463], ["O", "8f", 0.1413, 0.0296, 0.4217], ["O", "8f", 0.1439, 0.2773, 0.714]], "relaxed_in": "r²SCAN+U (U = 2.5 eV on Fe)", "starting_structure": "a calculated one from the Materials Project"}, "values": {"magnetic_order": "antiferromagnetic", "kind_of_order_is_decided_in_this_method": true, "net_moment_μB_per_formula_unit": 0.0, "site_moments_μB": {"Fe": [3.94, -3.94], "O3": [0.12, -0.12]}, "list_of_orders": [{"order": "spins opposed in half of the Fe–Fe pairs at 3.21 Å and half at 5.57 Å", "energy_meV_per_magnetic_atom": -11.9}, {"order": "the ground state's order (spins opposed in all of the Fe–Fe pairs at 3.21 Å and none at 5.57 Å)", "energy_meV_per_magnetic_atom": -11.5}, {"order": "spins opposed in none of the Fe–Fe pairs at 3.21 Å and all at 5.57 Å", "energy_meV_per_magnetic_atom": -11.5}, {"order": "spins opposed in half of the Fe–Fe pairs at 3.21 Å and all at 5.57 Å", "energy_meV_per_magnetic_atom": -10.3}, {"order": "parallel spins", "energy_meV_per_magnetic_atom": 0}]}, "ground_state": {"method": "r²SCAN+U", "program": "dft", "energy_above_hull_meV_per_atom": 16}, "notes_on_the_results": {"notes": ["By their coarse meshes of k-points, the list's energies can be several meV off.", "Another structure of this formula, a measured one (COD 9013617) in space group P2_1/c, lies 9 meV per atom below the crystal.", "Spins are opposed in all of the Fe–Fe pairs at 3.22 Å. The spins form alternating (1 0 −1) layers, 2.7 Å apart.", "This is the lowest state found from 11 collinear starts. The list's distances and energies, per Fe, are from rougher runs with fewer k-points, on the structure relaxed from parallel spins. With the two compared states relaxed and with the full k-points, this state lies 12.3 meV per Fe below parallel spins. The order that is lowest in the list has no final run to set against this one, so the pattern of the opposed spins is in doubt. The list leaves out further states, from −9.6 up."]}}